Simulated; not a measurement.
{"formula": "KCuRhF6", "space_group": "Imma", "property": "effective masses", "method": {"name": "r²SCAN without spin–orbit coupling or phonons, as the bare bands' conductivity masses, averaged over each edge's carriers at 300 K", "program": "The DFT code and BoltzTraP2 26.3.1"}, "notes": ["A carrier's mass is the harmonic mean over directions.", "The distance to the next band is the least at one k-point, among the states within 0.1 eV of the edge.", "The moments are held in their order, which a real crystal may have lost at 300 K. Another order, even of nearly the same energy, can halve or double a heavy mass.", "Coordinates of k are in the reciprocal axes of the conventional cell.", "The remaining notes are on the crystal's structure and ground state.", "r²SCAN can choose the wrong magnetic order, or give one to a crystal that really has none."], "caution": "Some of these results are doubtful; see the notes after them.", "structure": {"cell": {"a": 6.981, "b": 7.262, "c": 10.784}, "sites": [["K", "4e", 0, 0.25, 0.5667], ["Cu", "4c", 0.25, 0.25, 0.25], ["Rh", "4a", 0, 0, 0], ["F", "4e", 0, 0.25, 0.3069], ["F", "4e", 0, 0.25, 0.9251], ["F", "16j", 0.2136, 0.0485, 0.116]], "relaxed_in": "r²SCAN", "starting_structure": "a calculated one from the Alexandria database"}, "values": {"electron_mass_mₑ": 15, "electron_masses_by_direction_mₑ": {"along a": 13, "along c": 13, "along b": 25}, "electron_density_of_states_mass_mₑ": 10, "effective_density_of_conduction_states_at_300_K_per_cm3": 8e+20, "conduction_bottom_at": "zone-boundary point k = (0.5, 0, 0.5)", "distance_to_the_next_conduction_band_of_its_spin_eV": 0.54, "hole_mass_mₑ": 5.4, "hole_masses_by_direction_mₑ": {"along c": 3.9, "along b": 5.8, "along a": 8.0}, "hole_density_of_states_mass_mₑ": 5.7, "effective_density_of_valence_states_at_300_K_per_cm3": 3.4e+20, "valence_top_at": "Γ", "distance_to_the_next_valence_band_of_its_spin_eV": 0.23}, "ground_state": {"method": "r²SCAN", "program": "dft", "energy_above_hull_meV_per_atom": 21, "magnetic_order": "antiferromagnetic"}, "notes_on_the_results": {"notes": ["The gap of these bands, 0.90 eV, is well under HSE06's, 3.46, but HSE06 can overstate the gaps of such compounds, so either may be the nearer.", "The remaining notes are on the crystal's structure and ground state.", "Without a U, the gap in r²SCAN of a compound with moments on an open d shell can be several times too narrow."], "on_the_method": {"known_error": "We have no test on magnets or on bands as narrow as its electrons' and holes', whose masses depend strongly on the functional, and whose real carriers often hop as small polarons."}}, "run_times": {"this_property": ["r²SCAN single point with band energies, 4 runs (18 atoms, 144 k-points, spin-polarised): from 14 s (bands at 58 k-points) to 92 s (bands at 320 k-points) on 16 vCPUs, summing to 3.0 min.", "BoltzTraP2, band interpolation and Boltzmann transport (18 atoms, 8 bands, 309 irreducible k-points): 6 s on 4 vCPUs (AMD EPYC).", "Together these used 49 vCPU-minutes."]}}